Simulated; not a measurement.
{"formula": "La2NiGeO6", "space_group": "C2/m", "property": "electric field gradients and quadrupole couplings", "method": {"name": "r²SCAN+U (U = 2.4 eV on Ni)", "program": "our DFT code", "known_error": "In our tests on 74 crystals, none a known magnet or with a U, 83 quadrupole couplings lay typically 10% from the measured ones, but small ones can be far off, and in four salts with nearly degenerate d orbitals Fe's Mössbauer splittings were mostly 1.6 to 3 times too large."}, "notes": ["The gradients are for atoms at rest. Vzz is the tensor's principal value of largest size. A coupling is the size of eQVzz/h, for the isotope's tabulated quadrupole moment Q (Stone, IAEA, INDC(NDS)-0833, 2021). A site's number counts its element's sites in the structure's order.", "The gradient at Ni is less sure than the known error says. In our repeats of gradients over 0.3 × 10²¹ V/m² that passed our other checks, our DFT code's and VASP's sizes differed by over a quarter at 17 of 48 sites of Ni and 12 of 44 of Ir, against 4% of all others.", "The gradients are those of the magnetic state, whose order, uneven filling of the orbitals or slight distortion can give a site a gradient or an asymmetry that the structure's symmetry forbids. Where it makes a site's atoms differ, the largest is given. An NQR line leaves out the hyperfine field of that order, which would split it.", "The remaining notes are on the crystal's structure and ground state.", "In our tests on oxides of divalent Mn or Ni, the gap in r²SCAN with a U was mostly too narrow, by up to 1.8 eV.", "r²SCAN+U can choose the wrong magnetic order, or give one to a crystal that really has none."], "structure": {"cell": {"a": 9.505, "b": 5.469, "c": 5.549, "beta": 125.39}, "sites": [["La", "4i", 0.2498, 0, 0.7443], ["Ni", "2a", 0, 0, 0], ["Ge", "2d", 0, 0.5, 0.5], ["O", "4i", 0.2611, 0, 0.1871], ["O", "8j", 0.0405, 0.2583, 0.3028]], "relaxed_in": "r²SCAN+U (U = 2.4 eV on Ni)", "starting_structure": "a calculated one from the Alexandria database"}, "values": {"sites": {"La": {"Vzz_1e21_V_per_m2": -9.85, "asymmetry": 0.74, "Vzz_axis": "along c (towards a neighbouring O)", "isotope": "139La", "quadrupole_coupling_size_MHz": 49.1, "highest_NQR_line_MHz": 9.9}, "Ni": {"Vzz_1e21_V_per_m2": 0.157, "asymmetry": 0.11, "isotope": "61Ni", "quadrupole_coupling_size_MHz": 0.615, "highest_NQR_line_MHz": 0.308}, "Ge": {"Vzz_1e21_V_per_m2": -0.45, "asymmetry": 0.01, "isotope": "73Ge", "quadrupole_coupling_size_MHz": 2.13, "highest_NQR_line_MHz": 0.354}, "O1": {"Vzz_1e21_V_per_m2": 6.87, "asymmetry": 0.18, "isotope": "17O", "quadrupole_coupling_size_MHz": 4.25, "highest_NQR_line_MHz": 1.27}, "O2": {"Vzz_1e21_V_per_m2": 6.8, "asymmetry": 0.01, "isotope": "17O", "quadrupole_coupling_size_MHz": 4.21, "highest_NQR_line_MHz": 1.26}}}, "ground_state": {"method": "r²SCAN+U", "program": "our DFT code", "energy_above_hull_meV_per_atom": 0, "magnetic_order": "antiferromagnetic"}, "run_times": {"this_property": ["Our DFT code, r²SCAN+U single point with electric field gradients (20 atoms, 192 k-points, spin-polarised): 83 s on 16 vCPUs (AMD EPYC)."]}}